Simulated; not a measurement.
{"formula": "ScAl3N4", "space_group": "Cm", "property": "point defect", "of": {"defect": "N vacancy", "site": ["N", "2a", 0.3007, 0, 0.2941]}, "method": {"name": "r²SCAN supercell at one k-point, searched from several starting structures in PBEsol, corrected for its size, and set against HSE06's band edges", "program": "VASP 6.6.1, with our DFT code for the band edges and the permittivity, and pydefect 0.10.1 for the correction", "known_error": "Seven anion vacancies' levels were 0.6 eV from measured ones on average; formation energies were 0.5 eV off for Schottky and Frenkel pairs, nearly all in halides, and a like calculation of neutral oxygen vacancies was 0.8 eV off."}, "notes": ["The remaining notes are on the crystal's structure and ground state.", "The gap in r²SCAN is typically 20 to 30% too narrow, by our tests."], "caution": "Some of these results are doubtful; see the notes after them.", "values": {"host_band_gap_eV": 5.03, "stable_charges": [3, 2, 1, 0, -1, -2], "further_charges_may_be_stable": true, "transition_levels": [{"charges": "+3/+2", "above_valence_band_eV": 1.48, "below_conduction_band_eV": 3.54}, {"charges": "+2/+1", "above_valence_band_eV": 1.93, "below_conduction_band_eV": 3.1}, {"charges": "+1/0", "above_valence_band_eV": 3.93, "below_conduction_band_eV": 1.1}, {"charges": "0/-1", "above_valence_band_eV": 4.38, "below_conduction_band_eV": 0.64}, {"charges": "-1/-2", "above_valence_band_eV": 4.97, "below_conduction_band_eV": 0.06}], "formation_energy_with_fermi_level_at_valence_band_top_eV": {"+3": -4.47, "+2": -2.99, "+1": -1.06, "0": 2.87, "-1": 7.25, "-2": 12.22, "-3": 17.54}, "formation_energy_with_fermi_level_in_mid_gap_eV": 1.46, "growth_for_these_energies": {"favours_the_defect": "most", "chemical_potentials_from_elements_at_0_K_eV": {"N": -3.06}, "in_equilibrium_with": ["the phases into which the crystal would decompose, in its place", "solid ScAl₃ from the Materials Project"]}, "opposite_growth": {"chemical_potentials_from_elements_at_0_K_eV": {"N": -1.03}, "in_equilibrium_with": ["the phases into which the crystal would decompose, in its place", "N₂ gas at 1000 K and 1 bar"], "adds_to_formation_energy_eV": 2.02}, "unpaired_electrons": {"+3": 0, "+2": 1, "+1": 0, "0": 1, "-1": 0, "-2": 1}, "capture_of_a_carrier": {"charge_before": 2, "captures": "electron", "zero_phonon_line_eV": 3.1, "relaxation_energy_eV": 0.73, "mean_phonon_energy_meV": 61, "huang_rhys_factor": 11.9, "classical_barrier_to_nonradiative_capture_eV": 1.9, "emission_peak_if_radiative_eV": 2.36, "emission_width_at_300_K_eV": 0.55}}, "structure": {"cell": {"a": 11.564, "b": 3.205, "c": 5.596, "beta": 118.94}, "sites": [["Sc", "2a", 0, 0, 0], ["Al", "2a", 0.2402, 0, 0.8994], ["Al", "2a", 0.4946, 0, 0.4882], ["Al", "2a", 0.7479, 0, 0.4151], ["N", "2a", 0.052, 0, 0.6956], ["N", "2a", 0.3007, 0, 0.2941], ["N", "2a", 0.5628, 0, 0.2479], ["N", "2a", 0.7946, 0, 0.7943]], "relaxed_in": "r²SCAN", "starting_structure": "an ordered model of a disordered alloy, made by putting other elements into a structure from the Materials Project or the Crystallography Open Database and relaxing it with the learned potential PET-OMat"}, "ground_state": {"method": "r²SCAN", "program": "our DFT code", "energy_above_hull_meV_per_atom": 157, "magnetic_order": "none"}, "notes_on_the_results": {"notes": ["Charges from +3 to −3 were calculated, in a supercell of 72 atoms whose images lie 9.6 Å apart. There, at one mean-value k-point, away from Γ, VASP relaxed 21 defect structures with PBEsol, and then, with r²SCAN, the best at each charge that the defect held. A relaxation stops, often at its first step in the second functional, once it is predicted to gain under 4 meV more in the first or 8 meV in the second, and that gain is counted. One that runs out of steps may have up to 50 meV left. The size correction (after Kumagai and Oba) uses a static permittivity of 9.0 to 10.9 by axis. Of three sites it is on the one that is lowest at a charge of +3, by 0.31 and 0.56 eV in PBEsol. Its other charges were started only there, and on another site its levels may differ. Of the four sites that N has, only three were calculated.", "Aligned by the mean electrostatic potential, HSE06's valence-band top lies 0.70 eV below r²SCAN's, and its conduction-band bottom 0.05 eV above r²SCAN's, whose gap is 4.28 eV with the supercell's settings. Unless it is said below, a deep level stays put while those edges move, so its depth changes by that edge's shift.", "At a charge of +3, its 4 nearest Al (at first 1.96 Å away) move by 0.5 to 0.8 Å outwards. At a charge of +2, with one unpaired electron, its 4 nearest Al (at first 1.96 Å away) move by 0.2 to 0.8 Å outwards. At a charge of +1, its 4 nearest Al (at first 1.96 Å away) move about 0.15 Å outwards. At a charge of 0, with one unpaired electron and 60% of the atoms' spin on two Al, one Sc and three N, its 4 nearest Al (at first 1.96 Å away) move about 0.05 Å outwards. At a charge of −1, its 4 nearest Al (at first 1.96 Å away) move by under 0.05 Å on average.", "These energies put the crystal 157 meV per atom above its competing phases of other formulas, so it is taken as level with them, which narrows the chemical potentials' range or fixes them.", "At a charge of +2 the defect can capture an electron from the conduction-band bottom, which frees 3.10 eV. The atoms then move, by 3.4 amu^½ Å in mass-weighted distance, and give 0.73 eV to phonons, so the emission peaks at 2.36 eV. Of that relaxation, 0.17 eV is the correction for the cell's size, mostly for the ions' polarisation beyond it. The motion and its forces are only those within the cell. By the forces that set off that motion, the phonons' mean energy is 61 meV, and so the Huang–Rhys factor is 12. That makes the band 0.50 eV wide at half its height in the cold, and 0.55 eV at 300 K. The two states' parabolas cross 1.9 eV up, which is the classical barrier to capture without light. Any error in HSE06's gap passes into these energies. Stiff modes rule the phonons' mean energy, so the Huang–Rhys factor is a lower bound. The electron is taken from its band's edge, though by this method it first traps itself in this crystal, by 0.18 eV, which would lower the zero-phonon line by as much. In our tests in GaN, this method's emission peaks were 0.15 to 0.9 eV too low.", "That near the conduction-band bottom, and at so high a charge, (−1/−2) may not lie in the gap at all, given the error of the correction for the cell's size.", "A separate search, for the crystal's doping limits or its neutral vacancies, which our DFT code relaxed from a learned potential's guesses, found this defect lower, with a formation energy at the valence-band top of −3.54 eV at a charge of +2, −1.94 eV at +1, 1.44 eV at 0, 5.41 eV at −1, 10.43 eV at −2 and 16.02 eV at −3, though perhaps on another site. So a stable charge or a level may be missing or wrong here.", "N₂ is taken as no richer than at 1000 K and 1 bar, and all else is at 0 K. With the Fermi level less than 1.50 eV above the valence-band top its energy is below zero, so it would form until it had pushed the Fermi level back. No growth is in equilibrium with so unstable a crystal. Its own atoms' chemical potentials are on average 0.16 eV higher than those that are used, and one element's may be several times that, which would shift the formation energies, but not the levels.", "The size correction reaches 1.9 eV, so the energy at a charge of −3 is less sure. By this method, the last electron at a charge of −2 is bound hardly more deeply, if at all, than one that traps itself in the perfect crystal, which gains 0.18 eV with its self-interaction avoided. So it may belong or pass to the host, and that charge may not be stable. Its structure at a charge of −2 isn't described here, and may differ by bonds that are broken or made. HSE06 often makes so wide a gap too narrow, by a few tenths of an eV or, in the widest, by over 2 eV, so levels may lie further from one edge or both than is given, and one just inside the true gap may be missed. The edges' error also passes into the formation energies of charged states, and of those with a shallow or localised carrier."]}, "run_times": {"this_property": ["Our DFT code, r²SCAN single point (8 atoms, 96 k-points): 5 s on 4 vCPUs (AMD EPYC).", "Our DFT code, HSE06 single point with band energies (8 atoms, 72 k-points, bands at 6 k-points): 33 s on 16 vCPUs (AMD EPYC).", "Our DFT code, r²SCAN single point with band energies (8 atoms, 225 k-points, bands at 4 k-points): 9 s on 4 vCPUs (AMD EPYC).", "Our DFT code, r²SCAN DFPT Γ-point phonons, permittivity and Born charges with their ground state (8 atoms, 96 k-points, further k-points of its own for the field's response): 12 s on 16 vCPUs (AMD EPYC).", "pydefect, finite-size charge corrections, 26 runs: 2 to 3 s each on 4 vCPUs, summing to 56 s.", "Its runs, timed or not, include those on the perfect crystal, and any on an element, but not those behind its hull of competing phases."]}}